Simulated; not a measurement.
{"series": "Capture at the levels of C_O in monoclinic ZrO₂", "what_changes": "the charge", "about": "These values are gathered from the members' own records, and the series may have further members that aren't given here. A pair of members is compared in the methods that have both. The methods disagree on it if two put it in opposite orders, each by more than any stated margin, and it's otherwise too close to tell if one is within that margin. Signs are counted likewise. A percentage is null where the mean size is within the margin. Agreement between methods doesn't show that they're right.", "quantities": [{"quantity": "the level above the valence band, in eV", "methods_and_checks": ["DFT, in supercells of 120 to 224 sites, with the screened hybrid HSE06, r²SCAN with 1/ε∞ of exact exchange (DD-r²SCAN), the middle-range hybrid HISS and plain r²SCAN. Each has its own band edges and its own curves, along the line between the two charges' minima. A small v is a vacancy. HSE06's levels passed their lab check, missing 55 measured ones, mostly in Si, Ge and GaN, by 0.13 eV on average (10% of the gap), while HISS's and r²SCAN's failed it. HSE06's differences within a host missed by 0.14 eV, nearly their own mean size, its only three in oxides were about 0.4 eV too shallow, and no gate oxide or silicon nitride was checked."], "members": [{"member": "(+6/+5)", "note": "It lies on site 2 of O's 2 kinds (3 Zr at a mean 2.09 Å in the crystal). +5 is never the stable charge. Its own record has further notes. In C_O(+6), C has left its site. In C_O(+5), C has left its site.", "HSE06": 3.07, "DD-r²SCAN": 3.32, "HISS": 3.54, "r²SCAN": 2.19}, {"member": "(+4/+3)", "note": "It lies on site 2 of O's 2 kinds (3 Zr at a mean 2.09 Å in the crystal). Its own record has further notes. In C_O(+4), C has left its site. In C_O(+3), C has left its site.", "HSE06": 2.6, "DD-r²SCAN": 2.88, "HISS": 3.12, "r²SCAN": 1.78}, {"member": "(+3/+2)", "note": "It lies on site 2 of O's 2 kinds (3 Zr at a mean 2.09 Å in the crystal). +2 is never the stable charge. Its own record has further notes. In C_O(+3), C has left its site.", "HSE06": 3.09, "DD-r²SCAN": 3.32, "HISS": 3.56, "r²SCAN": 2.26}, {"member": "(-1/-2)", "note": "It lies on site 1 of O's 2 kinds (4 Zr at a mean 2.21 Å in the crystal). -1 is never the stable charge.", "HSE06": 2.79, "DD-r²SCAN": 3.25, "HISS": 3.49, "r²SCAN": 2.1}], "agreement": {"margin": 0.03, "all methods": {"on_each_member's_sign": {"disagree": 0}, "on_each_pair's_order": {"disagree": 0}}, "DD-r²SCAN against HSE06": {"on_each_member's_sign": {"disagree": 0}, "on_each_pair's_order": {"disagree": 0}, "mean_difference": 0.305, "mean_absolute_difference_as_percent_of_the_mean_size": 10.6, "mean_absolute_difference_in_changes_between_members_as_percent_of_their_mean_size": 41.1}, "HISS against HSE06": {"on_each_member's_sign": {"disagree": 0}, "on_each_pair's_order": {"disagree": 0}, "mean_absolute_difference_as_percent_of_the_mean_size": 18.7, "mean_absolute_difference_in_changes_between_members_as_percent_of_their_mean_size": 42.3}, "r²SCAN against HSE06": {"on_each_member's_sign": {"disagree": 0}, "on_each_pair's_order": {"disagree": 0}, "mean_difference": -0.805, "mean_absolute_difference_as_percent_of_the_mean_size": 27.9, "mean_absolute_difference_in_changes_between_members_as_percent_of_their_mean_size": 33.1}}}, {"quantity": "the mean of the two charges' relaxation energies, in eV", "methods_and_checks": ["DFT, in supercells of 120 to 224 sites, with the screened hybrid HSE06, r²SCAN with 1/ε∞ of exact exchange (DD-r²SCAN), the middle-range hybrid HISS and plain r²SCAN. Each has its own band edges and its own curves, along the line between the two charges' minima. A small v is a vacancy. These missed their lab check: 20 in HSE06, mostly in GaN, were too large by 0.17 eV on average (53% of their mean), as an offset and not a factor, though changes within a host were good to 28%."], "members": [{"member": "(+6/+5)", "note": "It lies on site 2 of O's 2 kinds (3 Zr at a mean 2.09 Å in the crystal). +5 is never the stable charge. Its own record has further notes. In C_O(+6), C has left its site. In C_O(+5), C has left its site. r²SCAN's rests on an extended curve.", "HSE06": 1.79, "DD-r²SCAN": 1.91, "HISS": 2.01, "r²SCAN": 1.71}, {"member": "(+4/+3)", "note": "It lies on site 2 of O's 2 kinds (3 Zr at a mean 2.09 Å in the crystal). Its own record has further notes. In C_O(+4), C has left its site. In C_O(+3), C has left its site.", "HSE06": 1.25, "DD-r²SCAN": 1.3, "HISS": 1.4, "r²SCAN": 1.13}, {"member": "(+3/+2)", "note": "It lies on site 2 of O's 2 kinds (3 Zr at a mean 2.09 Å in the crystal). +2 is never the stable charge. Its own record has further notes. In C_O(+3), C has left its site. HSE06's, DD-r²SCAN's, HISS's and r²SCAN's rest on an extended curve.", "HSE06": 2.76, "DD-r²SCAN": 2.91, "HISS": 3.13, "r²SCAN": 2.49}, {"member": "(-1/-2)", "note": "It lies on site 1 of O's 2 kinds (4 Zr at a mean 2.21 Å in the crystal). -1 is never the stable charge.", "HSE06": 0.93, "DD-r²SCAN": 0.96, "r²SCAN": 0.86}]}, {"quantity": "the classical barrier to capturing an electron, in eV, where the level is in the gap and the curves give one under 2.5", "methods_and_checks": ["DFT, in supercells of 120 to 224 sites, with the screened hybrid HSE06, r²SCAN with 1/ε∞ of exact exchange (DD-r²SCAN), the middle-range hybrid HISS and plain r²SCAN. Each has its own band edges and its own curves, along the line between the two charges' minima. A small v is a vacancy. These missed their lab check: half of 16 in HSE06 were 0.12 to 2.3 eV where the measured activation energy is under 0.09, so a high one doesn't show that the real capture is slow."], "members": [{"member": "(+6/+5)", "note": "It lies on site 2 of O's 2 kinds (3 Zr at a mean 2.09 Å in the crystal). +5 is never the stable charge. Its own record has further notes. In C_O(+6), C has left its site. In C_O(+5), C has left its site. HSE06's is 0.1 to 0.3, by where the extension begins. r²SCAN's rests on an extended curve.", "r²SCAN": 0.08}, {"member": "(+4/+3)", "note": "It lies on site 2 of O's 2 kinds (3 Zr at a mean 2.09 Å in the crystal). Its own record has further notes. In C_O(+4), C has left its site. In C_O(+3), C has left its site. HSE06's, HISS's and r²SCAN's rest on an extended curve."}, {"member": "(+3/+2)", "note": "It lies on site 2 of O's 2 kinds (3 Zr at a mean 2.09 Å in the crystal). +2 is never the stable charge. Its own record has further notes. In C_O(+3), C has left its site. HSE06's is 0.1 to 0.4, by where the extension begins."}, {"member": "(-1/-2)", "note": "It lies on site 1 of O's 2 kinds (4 Zr at a mean 2.21 Å in the crystal). -1 is never the stable charge."}]}, {"quantity": "the classical barrier to capturing a hole, in eV, where the level is in the gap and the curves give one under 2.5", "methods_and_checks": ["DFT, in supercells of 120 to 224 sites, with the screened hybrid HSE06, r²SCAN with 1/ε∞ of exact exchange (DD-r²SCAN), the middle-range hybrid HISS and plain r²SCAN. Each has its own band edges and its own curves, along the line between the two charges' minima. A small v is a vacancy. These missed their lab check: half of 16 in HSE06 were 0.12 to 2.3 eV where the measured activation energy is under 0.09, so a high one doesn't show that the real capture is slow."], "members": [{"member": "(+6/+5)", "note": "It lies on site 2 of O's 2 kinds (3 Zr at a mean 2.09 Å in the crystal). +5 is never the stable charge. Its own record has further notes. In C_O(+6), C has left its site. In C_O(+5), C has left its site.", "r²SCAN": 0.01}, {"member": "(+4/+3)", "note": "It lies on site 2 of O's 2 kinds (3 Zr at a mean 2.09 Å in the crystal). Its own record has further notes. In C_O(+4), C has left its site. In C_O(+3), C has left its site.", "r²SCAN": 0.09}, {"member": "(+3/+2)", "note": "It lies on site 2 of O's 2 kinds (3 Zr at a mean 2.09 Å in the crystal). +2 is never the stable charge. Its own record has further notes. In C_O(+3), C has left its site. HSE06's is not found, as the level stops moving. r²SCAN's rests on an extended curve."}, {"member": "(-1/-2)", "note": "It lies on site 1 of O's 2 kinds (4 Zr at a mean 2.21 Å in the crystal). -1 is never the stable charge. HSE06's, DD-r²SCAN's, HISS's and r²SCAN's rest on an extended curve."}]}]}